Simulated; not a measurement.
{"formula": "Li4(O2)3", "space_group": "Cc", "property": "surface energy and work function", "of": {"face": "(1 1 -1)", "terminations": ["O, with LiO2 at 0.21 Å beneath it as cut", "2 O, with 2 Li at 0.37 Å beneath it as cut"]}, "method": {"name": "r²SCAN on a slab", "program": "dft", "known_error": "In our r²SCAN tests on four faces of Fe and Ni, work functions were 0.25 to 1.0 eV too low, and Fe's mean surface energy matched measurement; other magnets' are untested."}, "notes": ["The slab was started in the crystal's magnetic order, and no other was tried at the face.", "The surface stress is rough: in our test on one face of a metal, it went from 0.8 to 1.9 N/m with the mesh and the thickness.", "The moments are sizes, for each element's outermost atoms, however deep those lie. Each is within a sphere whose radius is about 0.4 of its atom's shortest bond, so a change in that bond at the face changes the value by that alone.", "The cut breaks 23.3 Li–O (1.94 to 2.08 Å) bonds per nm², besides 5.2 Li–O (2.56 to 2.65 Å) contacts, for the two new faces together.", "The slab's two sides differ, so its energy and stress are their means, and any pair of numbers is in the order of the terminations.", "The slab is bare and stoichiometric. A learned potential (PET-OMat) chose its cut and starting positions, from which r²SCAN relaxed it, with its middle held. A reconstruction may have been missed, and no other thickness was tried.", "The remaining notes are on the crystal's structure and ground state.", "r²SCAN can give a metal moments that are too large, or that the real one lacks, and can choose the wrong order."], "caution": "Some of these results are doubtful; see the notes after them.", "structure": {"cell": {"a": 8.339, "b": 10.531, "c": 5.375, "beta": 128.39}, "sites": [["Li", "4a", 0, 0.0279, 0], ["Li", "4a", 0.0409, 0.2617, 0.1737], ["Li", "4a", 0.0847, 0.4704, 0.6419], ["Li", "4a", 0.2998, 0.2453, 0.9212], ["O", "4a", 0.0451, 0.3203, 0.8355], ["O", "4a", 0.0468, 0.1847, 0.8305], ["O", "4a", 0.1916, 0.0753, 0.4739], ["O", "4a", 0.2925, 0.3232, 0.5781], ["O", "4a", 0.2926, 0.4576, 0.5721], ["O", "4a", 0.3916, 0.0773, 0.6802]], "relaxed_in": "r²SCAN", "starting_structure": "a guess, made by putting other elements into another crystal's structure, and relaxing or resizing it with learned potentials", "slab": {"atoms": 120, "thickness_A": 14.4, "surface_cell": {"a": 6.54, "b": 11.82, "gamma": 90.8}}}, "values": {"mean_surface_energy_J_per_m2": 0.34, "work_function_eV": [4.84, 5.07], "mean_tensile_surface_stress_averaged_over_directions_N_per_m": -0.3, "outer_atoms_move_out_from_slab_middle_A": [{"O": -0.17}, {"O": {"least": -0.17, "greatest": 0.43}}], "moment_within_spheres_of_topmost_atoms_μB": [{"O": 0.36}, {"O": 0.34}], "their_moment_within_spheres_in_the_crystal_μB": [{"O": 0.17}, {"O": 0.18}]}, "ground_state": {"method": "r²SCAN", "program": "dft", "energy_above_hull_meV_per_atom": 90, "magnetic_order": "ferromagnetic"}, "notes_on_the_results": {"notes": ["Relaxing moves O atoms by up to 1.5 Å, so the values are of a face that has rearranged, and may no longer end as it was cut.", "The atoms of so soft a crystal can stay where the learned potential left them, with forces under the limit, so the outer atoms' moves are unsure.", "The remaining notes are on the crystal's structure and ground state.", "The crystal's relaxation began in space group I-43d with 20 atoms in the primitive cell, and didn't keep that symmetry.", "The crystal's O₂ or O₃ groups have unpaired electrons, which r²SCAN spreads into a band. The superoxides of K, Rb and Cs are really insulators (Kováčik et al., 2012, arXiv:1206.1423), and this crystal may well be one too."]}, "run_times": {"this_property": ["The learned potential PET-OMat, first guess at the structure, which DFT may not use (40 atoms): 12 s on 4 vCPUs (AMD EPYC).", "The learned potential PET-OMat, screening and relaxations of candidate slabs, 4 runs: from 4.9 min (at most 96 atoms, 1 face) to 17 min (at most 200 atoms, 9 faces) on 16 vCPUs (AMD EPYC), summing to 37 min.", "r²SCAN relaxation in a fixed cell, 4 runs (spin-polarised, cell with vacuum): from 2.0 min (40 atoms, 42 k-points, 8 steps) to 7.6 min (120 atoms, 24 k-points, 7 steps) on 16 vCPUs (AMD EPYC), summing to 20 min.", "r²SCAN single point, 7 runs (spin-polarised): from 2.4 min (40 atoms, 99 k-points, cell with vacuum) to 7.7 min (120 atoms, 45 k-points, cell with vacuum) on 16 vCPUs (AMD EPYC), summing to 33 min.", "Together these used 24 vCPU-hours.", "These runs were for 4 cuts of its faces together."]}}